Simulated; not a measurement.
{"formula": "MgRh2Bi", "space_group": "I4/mmm", "property": "electric field gradients and quadrupole couplings", "method": {"name": "r²SCAN", "program": "dft", "known_error": "In our tests on 74 crystals, 83 quadrupole couplings of various elements lay typically 10% from the measured ones, and within 25% four times in five, though small ones can be far off."}, "notes": ["The gradients are for atoms at rest. Vzz is the tensor's principal value of largest size. A coupling is the size of eQVzz/h, for the isotope's tabulated quadrupole moment Q (Stone, IAEA, INDC(NDS)-0833, 2021, and for Bi arXiv:2503.19488). The gradients are calculated with harder PAW data than usual, which can change the gradients at elements other than Bi by about a tenth.", "Spin–orbit coupling is left out, which can move the gradients at and beside Bi. In our tests it moved some heavy elements' by next to nothing, and Bi's in Bi₂Se₃ by over half."], "caution": "Some of these results are doubtful; see the notes after them.", "structure": {"cell": {"a": 4.33, "c": 7.167}, "sites": [["Mg", "2a", 0, 0, 0], ["Rh", "4d", 0, 0.5, 0.25], ["Bi", "2b", 0, 0, 0.5]], "relaxed_in": "r²SCAN", "starting_structure": "a calculated one from the Alexandria database"}, "values": {"sites": {"Mg": {"Vzz_1e21_V_per_m2": -0.97, "asymmetry": 0.0, "isotope": "25Mg", "quadrupole_coupling_size_MHz": 4.67, "highest_NQR_line_MHz": 1.4}, "Rh": {"Vzz_1e21_V_per_m2": 2.75, "asymmetry": 0.0}, "Bi": {"Vzz_1e21_V_per_m2": -6.38, "asymmetry": 0.0, "Vzz_axis": "along c", "isotope": "209Bi", "quadrupole_coupling_size_MHz": 65.1, "highest_NQR_line_MHz": 10.9}}}, "ground_state": {"method": "r²SCAN", "program": "dft", "energy_above_hull_meV_per_atom": 79, "magnetic_order": "none"}, "notes_on_the_results": {"notes": ["By Löwdin's projections, Bi's p orbital along the axis of Vzz holds 1.17 electrons, and the two across it 1.16 each on average. These counts move charge from anions to cations, so they compare only between sites with like neighbours, and to about 0.03 electron. In our tests an imbalance of under 0.2 electron followed the gradient poorly.", "At Mg and Rh, a coarser mesh of k-points may change the gradient by up to a quarter, or by 0.04 × 10²¹ V/m² where it is small."]}, "run_times": {"this_property": ["r²SCAN single point with electric field gradients (4 atoms, 15,552 k-points, 800 eV cutoff): 30 s on 16 vCPUs (AMD EPYC).", "r²SCAN single point with electric field gradients (4 atoms, 19×19×19 k-mesh, 800 eV cutoff): 40 s on 4 vCPUs (AMD EPYC).", "r²SCAN single point (4 atoms, 15×15×15 k-mesh): 20 s on 4 vCPUs (AMD EPYC).", "Together these used 12 vCPU-minutes."]}}